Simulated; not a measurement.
{"formula": "CsMnBr2Cl", "space_group": "P4/mmm", "property": "Bader charges", "method": {"name": "r²SCAN+U+rVV10 (U = 1.7 eV on Mn), with Bader's analysis of the density", "program": "our DFT code", "known_error": "In our tests on over 100 crystals, our DFT code's and VASP's mean charges of an element differed by 0.01 e in the median, and by about 0.3 e at most, in perchlorates, where our DFT code's match a calculation with all the electrons."}, "notes": ["A Bader charge is not an oxidation state: in a salt it's usually smaller, and in an alloy it also counts how the atoms share the space.", "Our own script averages the atoms' charges, and gives any maximum of the density on a bond between two like atoms of a non-metal or metalloid to those atoms.", "The remaining notes are on the crystal's structure and ground state.", "In our tests on five chlorides and bromides, the gap in r²SCAN with a U was up to 1.5 eV too narrow.", "r²SCAN+U+rVV10 can choose the wrong magnetic order, or give one to a crystal that really has none."], "structure": {"cell": {"a": 5.397, "c": 5.072}, "sites": [["Cs", "1a", 0, 0, 0], ["Mn", "1d", 0.5, 0.5, 0.5], ["Br", "2e", 0, 0.5, 0.5], ["Cl", "1c", 0.5, 0.5, 0]], "relaxed_in": "r²SCAN+U+rVV10 (U = 1.7 eV on Mn)", "starting_structure": "a calculated one from the Alexandria database"}, "values": {"mean_charges_e": {"Cs": 0.85, "Mn": 1.41, "Br": -0.74, "Cl": -0.78}, "mean_basin_volumes_Å3": {"Cs": 35.9, "Mn": 11.9, "Br": 34.8, "Cl": 30.2}}, "ground_state": {"method": "r²SCAN+U+rVV10", "program": "our DFT code", "energy_above_hull_meV_per_atom": 23, "magnetic_order": "antiferromagnetic"}, "run_times": {"this_property": ["Our DFT code, r²SCAN+U+rVV10 single point with Bader charges (10 atoms, 5×5×5 k-mesh, spin-polarised): 43 s on 4 vCPUs (Intel Xeon)."]}}